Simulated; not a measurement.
{"material": "amorphous Dy₀.₈Al₀.₂O₁.₅ on monolayer MoS₂", "family": "amorphous insulators on monolayer channels", "design": {"channel": "MoS2", "host": "Dy", "guest": "Al", "share": 0.2, "nitrogen": 0}, "what": "one periodic stack of amorphous Dy₀.₈Al₀.₂O₁.₅ and monolayer MoS₂, with two interfaces", "formula": "Al9Dy35Mo12H8O70S24", "method": "A stack is periodic, with one perfect trigonal prismatic sheet of 12 formula units between the two faces of a film of the insulator. The film was melted and quenched alone by the learned potential PET-MAD, with every mass set to 25 u, and four hydrogens on each face, which extra anions balance (two H₂O in an oxide). Restraints kept it within 21 Å, the anions apart, and each hydrogen on an anion near its face. That potential, with D3's dispersion, laid the sheet on the film and set the stack's height. Then r²SCAN+rVV10 relaxed its atoms for up to about eight steps at Γ, and r²SCAN at one other k-point lined up the sheet and the film's middle by the potentials at their atoms. The insulator's edges are medians over 6 cells of the glass alone, which PET-MAD quenched and r²SCAN relaxed. They are from PBE0 with 1/ε∞ of exact exchange, in one snapshot of PET-MAD's zero-point and 300 K vibrations. The sheet is cut from the 2H crystal, as r²SCAN+rVV10 relaxes that. Its edges are the free sheet's in HSE06, each moved as spin–orbit coupling moves r²SCAN's. The code is our DFT code, but for the crystal, the spin–orbit shifts and the glass's ε∞, which are VASP's.", "check_against_measurements": {"summary": "This method failed its check, against 20 barriers for holes by photoemission on MoS₂ and WS₂ of one or more layers. A change of insulator was 1.31 eV off (root mean square), where 0.5 was allowed and predicting no change gives 1.28. The values were 1.0 eV off, and the worst, one each of TiO₂ and ZnO, 2.5 eV. Three changes of channel on silica were 0.95 eV off, against 0.57. Six conduction edges by internal photoemission were from 0.4 eV too low to 1.4 eV too high. These figures are from before hydrogen was tethered to the anions in the melt. The channel's gap, which the barrier for electrons subtracts, is unchecked, as are the density, the permittivity and the bonds.", "properties": {}}, "known_limit": "Where our DFT code holds a lanthanide's 4f shell in the core, it uses pslibrary's PAW files with an added f projector. That projector was set by agreement with VASP, so a repeat in VASP isn't wholly independent.", "caveats": ["The barriers rest on the dipoles of the film's faces, which the potential and the assumed amount of hydrogen set, and the standard errors leave that out. The potential feels no long-range field, and nothing keeps a film unpolarised. So a stack's barriers are for the film's middle, between faces whose own can differ by 2 eV. An insulator that is grown on a sheet may meet it quite differently, and its screening of the sheet's gap isn't included.", "A stack has a gap if r²SCAN gives it over 0.3 eV at its one k-point. The others are averaged in, and the mean is unsound if they are the majority.", "The learned potential treated Dy as Y. DFT has Dy with its 4f shell in the core, so the edges leave out any 4f levels.", "By our own rule, a cell is partly crystallised if its cations' strongest Bragg peak is over half a perfect crystal's. Glassy ones have 0.15 to 0.4 of it, and some lie between.", "The hybrid's gaps of these glasses can miss those of real films by about 2 eV either way. Silica's is 9.9 eV against a measured 8.9 (Afanas'ev and Stesmans, 2000).", "The quick quench leaves defects in some films, such as molecules of water, or silicon with under four anions."], "this_stack": {"electron_barrier_ev": 3.161, "hole_barrier_ev": 0.485, "r2scan_gap_at_one_k_point_ev": 1.306}, "mean_of_all_stacks": {"electron_barrier_ev": 3.401, "hole_barrier_ev": 0.244, "percent_with_a_gap": 100.0}, "partly_crystallised": false, "strongest_bragg_peak_of_the_cations": 0.397, "closest_pair_across_without_hydrogen": {"atoms": "S–O", "angstrom": 2.75}, "hydrogens_on_no_anion": 0, "oxygens_with_two_or_more_hydrogens": 0, "quench_ps": 14.1, "structure_from_learned_potential": {"lattice_angstrom": [[11.0, 0.0, 0.0], [-5.5, 9.526, 0.0], [0.0, 0.0, 23.235]], "sites_fractional": [["Mo", 0.1712, 0.665, 0.057], ["S", 0.8373, 0.3304, 0.9895], ["S", 0.8398, 0.3321, 0.1238], ["Mo", 0.337, 0.997, 0.057], ["S", 0.0055, 0.6641, 0.9891], ["S", 0.0039, 0.6685, 0.1214], ["Mo", 0.1717, 0.1627, 0.0546], ["S", 0.8371, 0.8305, 0.9879], ["S", 0.8386, 0.8316, 0.1223], ["Mo", 0.3388, 0.4989, 0.0563], ["S", 0.0056, 0.1649, 0.9876], ["S", 0.006, 0.1626, 0.121], ["Mo", 0.5055, 0.8312, 0.0579], ["S", 0.172, 0.5001, 0.9895], ["S", 0.1714, 0.4976, 0.1233], ["Mo", 0.5059, 0.33, 0.0566], ["S", 0.1735, 0.9972, 0.9881], ["S", 0.1696, 0.9982, 0.1227], ["Mo", 0.6713, 0.664, 0.056], ["S", 0.341, 0.3316, 0.9899], ["S", 0.3369, 0.3303, 0.121], ["Mo", 0.839, 0.9974, 0.0553], ["S", 0.5043, 0.6662, 0.9898], ["S", 0.5057, 0.6632, 0.124], ["Mo", 0.6724, 0.1644, 0.0574], ["S", 0.3379, 0.8303, 0.9914], ["S", 0.3372, 0.8312, 0.1247], ["Mo", 0.838, 0.4973, 0.0564], ["S", 0.5052, 0.1617, 0.99], ["S", 0.5042, 0.1641, 0.1243], ["Mo", 0.0051, 0.8331, 0.0547], ["S", 0.6718, 0.4961, 0.9899], ["S", 0.6716, 0.498, 0.1234], ["Mo", 0.0052, 0.3309, 0.0556], ["S", 0.6714, 0.9979, 0.991], ["S", 0.6753, 0.9991, 0.1239], ["Dy", 0.8627, 0.5606, 0.575], ["O", 0.8839, 0.0203, 0.2836], ["O", 0.2155, 0.3784, 0.3336], ["Dy", 0.6072, 0.7749, 0.4298], ["Dy", 0.1069, 0.4791, 0.5241], ["Dy", 0.8666, 0.9786, 0.6848], ["Al", 0.4314, 0.7756, 0.295], ["O", 0.6733, 0.5906, 0.2757], ["Dy", 0.4923, 0.8369, 0.579], ["Dy", 0.839, 0.8097, 0.8322], ["O", 0.8047, 0.6787, 0.5151], ["Dy", 0.3593, 0.6984, 0.8348], ["O", 0.8161, 0.8236, 0.4028], ["O", 0.6401, 0.4751, 0.7507], ["O", 0.734, 0.8437, 0.615], ["O", 0.3839, 0.0912, 0.5307], ["Dy", 0.826, 0.2784, 0.6576], ["O", 0.5402, 0.6748, 0.5289], ["Dy", 0.5727, 0.6672, 0.6967], ["O", 0.346, 0.0626, 0.7563], ["O", 0.9949, 0.5576, 0.2397], ["Dy", 0.8023, 0.4923, 0.2932], ["O", 0.744, 0.0607, 0.7237], ["O", 0.629, 0.2312, 0.7078], ["Dy", 0.4443, 0.4342, 0.7996], ["O", 0.6661, 0.0618, 0.5975], ["O", 0.6634, 0.1491, 0.8263], ["Dy", 0.8233, 0.3302, 0.4214], ["O", 0.6382, 0.6175, 0.8644], ["Dy", 0.5518, 0.3591, 0.6647], ["O", 0.3675, 0.6144, 0.2584], ["O", 0.9237, 0.6704, 0.8125], ["Dy", 0.2687, 0.2007, 0.5445], ["O", 0.1038, 0.8451, 0.4352], ["O", 0.4742, 0.6353, 0.7807], ["O", 0.449, 0.8811, 0.7804], ["Dy", 0.1398, 0.5064, 0.2896], ["O", 0.1221, 0.5637, 0.817], ["O", 0.6965, 0.342, 0.5976], ["O", 0.0801, 0.9991, 0.8255], ["O", 0.3965, 0.021, 0.3693], ["O", 0.0763, 0.0116, 0.7029], ["O", 0.7917, 0.7905, 0.7404], ["O", 0.4234, 0.448, 0.6943], ["O", 0.2656, 0.7339, 0.324], ["Al", 0.5357, 0.0641, 0.415], ["Al", 0.5515, 0.3908, 0.421], ["Dy", 0.1785, 0.9536, 0.6368], ["O", 0.234, 0.8229, 0.8555], ["O", 0.1528, 0.4669, 0.7058], ["Dy", 0.2094, 0.3172, 0.6712], ["Dy", 0.8816, 0.66, 0.4275], ["Al", 0.0417, 0.4402, 0.7633], ["Dy", 0.2411, 0.3114, 0.4148], ["O", 0.427, 0.3084, 0.3649], ["O", 0.2553, 0.7008, 0.5514], ["Dy", 0.6049, 0.1753, 0.5359], ["Dy", 0.874, 0.1051, 0.5498], ["O", 0.6626, 0.2661, 0.2726], ["O", 0.0192, 0.2902, 0.2441], ["Al", 0.3963, 0.5038, 0.5145], ["O", 0.9585, 0.5349, 0.479], ["Dy", 0.4641, 0.5139, 0.3107], ["O", 0.941, 0.7163, 0.3324], ["O", 0.5052, 0.2806, 0.8506], ["O", 0.4296, 0.3681, 0.4852], ["O", 0.4994, 0.8779, 0.8925], ["O", 0.4419, 0.7467, 0.661], ["O", 0.5535, 0.5614, 0.409], ["O", 0.4952, 0.944, 0.4751], ["O", 0.9992, 0.4682, 0.6057], ["O", 0.9549, 0.2675, 0.7927], ["O", 0.924, 0.3791, 0.3373], ["Dy", 0.9995, 0.9755, 0.4557], ["Dy", 0.783, 0.1582, 0.2933], ["Dy", 0.1168, 0.1582, 0.2883], ["O", 0.3151, 0.1974, 0.6338], ["O", 0.8401, 0.0139, 0.8396], ["Al", 0.783, 0.1071, 0.7975], ["Dy", 0.175, 0.8658, 0.3419], ["O", 0.8402, 0.252, 0.5066], ["Dy", 0.4964, 0.9945, 0.7055], ["Dy", 0.0743, 0.1901, 0.8445], ["O", 0.3671, 0.3132, 0.2534], ["O", 0.5654, 0.7712, 0.3373], ["Dy", 0.2534, 0.8803, 0.5041], ["Al", 0.1904, 0.0679, 0.7641], ["O", 0.7161, 0.5798, 0.6415], ["Dy", 0.4402, 0.1705, 0.2969], ["O", 0.1099, 0.968, 0.5452], ["O", 0.2713, 0.4089, 0.8669], ["O", 0.5289, 0.9495, 0.2627], ["O", 0.2148, 0.0245, 0.2785], ["Al", 0.1017, 0.7149, 0.8081], ["Dy", 0.1887, 0.6594, 0.6554], ["Al", 0.7256, 0.7622, 0.549], ["O", 0.1058, 0.0991, 0.3806], ["O", 0.5903, 0.2391, 0.4457], ["O", 0.3475, 0.9112, 0.6306], ["Dy", 0.7961, 0.8049, 0.31], ["O", 0.2232, 0.246, 0.77], ["O", 0.0186, 0.7257, 0.6301], ["O", 0.0805, 0.1897, 0.4934], ["O", 0.7303, 0.4607, 0.39], ["O", 0.6984, 0.1075, 0.382], ["O", 0.2805, 0.4155, 0.5736], ["O", 0.7796, 0.9116, 0.502], ["O", 0.895, 0.4439, 0.7306], ["Dy", 0.8856, 0.6537, 0.7144], ["Dy", 0.4253, 0.0185, 0.8421], ["Dy", 0.7111, 0.3513, 0.7917], ["O", 0.9726, 0.1813, 0.635], ["O", 0.1242, 0.742, 0.7315], ["O", 0.2762, 0.5044, 0.464], ["H", 0.0289, 0.6378, 0.2147], ["H", 0.3785, 0.3294, 0.2125], ["H", 0.0082, 0.2846, 0.203], ["H", 0.517, 0.9501, 0.2217], ["H", 0.642, 0.5881, 0.9029], ["H", 0.5974, 0.9151, 0.8834], ["H", 0.291, 0.4283, 0.9072], ["H", 0.5282, 0.3073, 0.8903]]}, "structure_after_r2scan": {"lattice_angstrom": [[11.0, 0.0, 0.0], [-5.5, 9.526, 0.0], [0.0, 0.0, 23.235]], "sites_fractional": [["Mo", 0.1745, 0.6417, 0.0537], ["S", 0.8423, 0.308, 0.9849], ["S", 0.8417, 0.3081, 0.1199], ["Mo", 0.3415, 0.9737, 0.0518], ["S", 0.0096, 0.6409, 0.9846], ["S", 0.0071, 0.6437, 0.1189], ["Mo", 0.1762, 0.1408, 0.0512], ["S", 0.8413, 0.8081, 0.9837], ["S", 0.8418, 0.8075, 0.1186], ["Mo", 0.3421, 0.4755, 0.0526], ["S", 0.0098, 0.1429, 0.9839], ["S", 0.0095, 0.1396, 0.1185], ["Mo", 0.5082, 0.8078, 0.053], ["S", 0.1742, 0.4764, 0.9864], ["S", 0.1751, 0.4744, 0.1205], ["Mo", 0.5093, 0.3072, 0.0519], ["S", 0.1765, 0.9746, 0.9836], ["S", 0.1748, 0.9742, 0.1187], ["Mo", 0.6746, 0.6411, 0.0515], ["S", 0.3434, 0.3089, 0.9848], ["S", 0.3422, 0.3073, 0.1184], ["Mo", 0.8421, 0.9745, 0.0517], ["S", 0.5071, 0.6423, 0.9848], ["S", 0.5094, 0.6409, 0.12], ["Mo", 0.6756, 0.141, 0.0521], ["S", 0.3402, 0.805, 0.986], ["S", 0.342, 0.8091, 0.1206], ["Mo", 0.8424, 0.4748, 0.0523], ["S", 0.5086, 0.1397, 0.9843], ["S", 0.5082, 0.1405, 0.1193], ["Mo", 0.0088, 0.8086, 0.0508], ["S", 0.676, 0.4738, 0.9849], ["S", 0.6751, 0.4747, 0.1193], ["Mo", 0.0085, 0.3082, 0.0526], ["S", 0.6749, 0.9737, 0.9858], ["S", 0.6768, 0.9753, 0.1199], ["Dy", 0.8683, 0.5632, 0.5681], ["O", 0.877, 0.0094, 0.2873], ["O", 0.2078, 0.3661, 0.3403], ["Dy", 0.6128, 0.7652, 0.4388], ["Dy", 0.1091, 0.4751, 0.5251], ["Dy", 0.8641, 0.0041, 0.6852], ["Al", 0.4221, 0.7605, 0.3022], ["O", 0.6641, 0.5761, 0.2791], ["Dy", 0.4972, 0.8414, 0.5747], ["Dy", 0.837, 0.8259, 0.8257], ["O", 0.8198, 0.6997, 0.5155], ["Dy", 0.3741, 0.7384, 0.8284], ["O", 0.8179, 0.8294, 0.4048], ["O", 0.6543, 0.5083, 0.7414], ["O", 0.7246, 0.8641, 0.6182], ["O", 0.365, 0.0974, 0.5158], ["Dy", 0.8275, 0.2939, 0.6553], ["O", 0.5383, 0.6676, 0.5361], ["Dy", 0.5726, 0.6895, 0.694], ["O", 0.3299, 0.0697, 0.7455], ["O", 0.9895, 0.5472, 0.2412], ["Dy", 0.7946, 0.478, 0.2958], ["O", 0.754, 0.0974, 0.7246], ["O", 0.6246, 0.2524, 0.7088], ["Dy", 0.4495, 0.4606, 0.7954], ["O", 0.6538, 0.0715, 0.6075], ["O", 0.6742, 0.1834, 0.8287], ["Dy", 0.8172, 0.3209, 0.4262], ["O", 0.653, 0.6199, 0.861], ["Dy", 0.551, 0.3803, 0.661], ["O", 0.3588, 0.6008, 0.2639], ["O", 0.9314, 0.6942, 0.8051], ["Dy", 0.256, 0.1958, 0.5487], ["O", 0.0895, 0.8336, 0.4438], ["O", 0.5027, 0.674, 0.7828], ["O", 0.4657, 0.9161, 0.7734], ["Dy", 0.1306, 0.492, 0.295], ["O", 0.1423, 0.6038, 0.8059], ["O", 0.6954, 0.3582, 0.5986], ["O", 0.0788, 0.0185, 0.8232], ["O", 0.3915, 0.0133, 0.3764], ["O", 0.0827, 0.0606, 0.7002], ["O", 0.8002, 0.8101, 0.7345], ["O", 0.4214, 0.4675, 0.6963], ["O", 0.2541, 0.7232, 0.3278], ["Al", 0.5277, 0.0576, 0.4242], ["Al", 0.5524, 0.3832, 0.4271], ["Dy", 0.1812, 0.9587, 0.6509], ["O", 0.2433, 0.856, 0.848], ["O", 0.1515, 0.475, 0.7025], ["Dy", 0.2049, 0.32, 0.6711], ["Dy", 0.8611, 0.6496, 0.4273], ["Al", 0.0482, 0.4614, 0.761], ["Dy", 0.2343, 0.2978, 0.4213], ["O", 0.4238, 0.3089, 0.3716], ["O", 0.2548, 0.6922, 0.5548], ["Dy", 0.5814, 0.1732, 0.543], ["Dy", 0.8588, 0.1011, 0.5517], ["O", 0.6521, 0.2501, 0.2754], ["O", 0.0207, 0.2807, 0.2468], ["Al", 0.395, 0.5001, 0.5197], ["O", 0.9498, 0.5266, 0.4808], ["Dy", 0.4582, 0.5044, 0.3158], ["O", 0.9332, 0.7077, 0.3347], ["O", 0.5017, 0.3005, 0.8406], ["O", 0.4279, 0.3671, 0.4904], ["O", 0.5016, 0.9179, 0.889], ["O", 0.4361, 0.7668, 0.6618], ["O", 0.594, 0.5653, 0.4192], ["O", 0.4959, 0.9495, 0.4874], ["O", 0.0004, 0.4754, 0.6042], ["O", 0.9637, 0.2978, 0.7974], ["O", 0.9151, 0.3606, 0.3399], ["Dy", 0.9864, 0.9615, 0.4653], ["Dy", 0.7727, 0.1439, 0.3009], ["Dy", 0.109, 0.1463, 0.2964], ["O", 0.3321, 0.2113, 0.6346], ["O", 0.8431, 0.035, 0.8369], ["Al", 0.7899, 0.1375, 0.7989], ["Dy", 0.1682, 0.8591, 0.3519], ["O", 0.8117, 0.2431, 0.5141], ["Dy", 0.5074, 0.0159, 0.6932], ["Dy", 0.0794, 0.2128, 0.845], ["O", 0.3579, 0.3028, 0.259], ["O", 0.5522, 0.7481, 0.345], ["Dy", 0.233, 0.8785, 0.5184], ["Al", 0.1888, 0.0937, 0.7629], ["O", 0.7049, 0.6137, 0.6245], ["Dy", 0.4345, 0.1652, 0.3064], ["O", 0.1042, 0.9706, 0.5579], ["O", 0.2824, 0.4319, 0.865], ["O", 0.5302, 0.9323, 0.27], ["O", 0.2116, 0.0164, 0.2862], ["Al", 0.1123, 0.7499, 0.7996], ["Dy", 0.1873, 0.6632, 0.6502], ["Al", 0.7208, 0.7425, 0.5642], ["O", 0.1006, 0.0866, 0.3878], ["O", 0.5881, 0.238, 0.4508], ["O", 0.3515, 0.9345, 0.6162], ["Dy", 0.7866, 0.794, 0.3139], ["O", 0.2287, 0.2709, 0.7724], ["O", 0.0192, 0.7298, 0.6251], ["O", 0.0654, 0.1869, 0.4976], ["O", 0.7276, 0.4423, 0.3888], ["O", 0.6872, 0.0965, 0.3886], ["O", 0.272, 0.4141, 0.5769], ["O", 0.7671, 0.9023, 0.5087], ["O", 0.9021, 0.4661, 0.7275], ["Dy", 0.884, 0.669, 0.7079], ["Dy", 0.4319, 0.0517, 0.8303], ["Dy", 0.7187, 0.3804, 0.7876], ["O", 0.9687, 0.1986, 0.6331], ["O", 0.1288, 0.7829, 0.723], ["O", 0.283, 0.5036, 0.466], ["H", 0.0338, 0.6447, 0.2304], ["H", 0.3701, 0.3171, 0.218], ["H", 0.0056, 0.267, 0.2061], ["H", 0.5041, 0.9433, 0.2316], ["H", 0.6782, 0.5795, 0.8923], ["H", 0.6017, 0.9652, 0.8823], ["H", 0.3134, 0.4681, 0.9032], ["H", 0.5182, 0.324, 0.881]]}, "definitions": "The barrier for holes is the channel's valence edge less the insulator's, and that for electrons is the insulator's conduction edge less the channel's. By our own rule, the glass's valence edge passes over one filled level for every 20 anions, which in oxides usually puts it 0.2 to 0.7 eV under the highest, and with nitrogen can put it further. Its conduction edge passes over up to as many empty levels that are spread over fewer than ten atoms.", "run_times": ["r²SCAN and HSE06 on the channel in our DFT code, 2 runs (3 to 12 atoms): 8 to 30 s each on 16 vCPUs (AMD EPYC, Intel Xeon).", "melt, quench and vibrations of the glass with PET-MAD, 6 runs (100 atoms): 2,158 to 2,478 s each on 4 vCPUs (AMD EPYC).", "r²SCAN relaxation of the glass in our DFT code, 6 runs (100 atoms): 211 to 619 s each on 16 vCPUs (AMD EPYC).", "levels of the glass in our DFT code, once with HSE06 and twice with dielectric-dependent PBE0, 6 runs (100 atoms): 226 to 355 s each on 16 vCPUs (AMD EPYC, Intel Xeon).", "melt and quench of the film with PET-MAD, 16 runs (122 atoms): 1,691 to 2,180 s each on 4 vCPUs (AMD EPYC).", "relaxation of the sheet on the film with PET-MAD and D3, 16 runs (158 atoms): 403 to 738 s each on 4 vCPUs (AMD EPYC).", "r²SCAN+rVV10 relaxation of the stack in our DFT code, 15 runs (158 atoms): 76 to 154 s each on 16 vCPUs (AMD EPYC, Intel Xeon).", "r²SCAN+rVV10 relaxation of the stack in our DFT code, with no result as it stopped with an error, 2 runs: 87 to 173 s each on 16 vCPUs (AMD EPYC)."]}